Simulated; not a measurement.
{"step": "CHC* → C2* + H*", "covered_by": "O*, 4 in the cell, or 3.9 a nm²", "face": "Ru(0001)", "about": "Part of a network of reactions for the thermal atomic layer deposition of Ru on itself. The slab was cut from the crystal at rev-vdW-DF2's lattice (a = 2.711, c = 4.276 Å), and is 6.4 Å thick, with its lowest 50% of atoms held. In rev-vdW-DF2's tests of this slab with Cl, CO and an adatom, a finer k-mesh than the energies' moved an energy of adsorption by up to 0.01 eV (0.5%), a wider cell (where the site was the same) by 0.01 eV (0.6%), and more held layers by 0.07 eV (3.3%), where the percentages are of those energies' mean size.", "method": "Plane-wave PAW DFT in our DFT code. rev-vdW-DF2 made the structures and vibrations, from starts that learned potentials proposed, and r²SCAN+rVV10, optB88-vdW and RPBE are single points on those structures. optB88-vdW is close kin to rev-vdW-DF2, so their agreement shows little. RPBE has no dispersion, so it binds large fragments too weakly, to the slab and to each other. A star marks what is adsorbed. Energies are electronic, with no zero-point energy unless they say so. PET-MAD ran with D3 dispersion. The slab is Ru64, with its lowest 32 atoms held, in a cell of 1.02 nm² by 22.5 Å, with a dipole correction. Its k-mesh is 2×2 shifted for structures and 3×3 shifted for energies, which are extrapolated from a Gaussian smearing of 0.2 eV. Each energy had a search for lower electronic states. rev-vdW-DF2's also tested for a magnet, and the other methods have spin only where it found one. In a bond or a structure the slab's atoms are marked (s) and the layer's (l), and z is from the slab's highest atom under the layer alone. Atoms count as bonded within 1.22 times the sum of their covalent radii plus 0.1 Å, and hollows of different stacking aren't told apart. Wavenumbers are with the slab held still, so by the reduced mass the stretch of a bond to one of its atoms is too low, by up to about half where that atom is much the lighter. The layer is held still too, so the stretch of a heavy atom's bond to one of its light atoms can be several times too low. The layer's copies are spectators, and whatever the equation names is added to them. Every structure has that same count, which stay whole on the slab but are arranged anew, and its energy is taken against the layer alone, as its own search arranged it, which needn't be the lowest way. What is added can squeeze the spectators into the rest of a small cell, which can cost more than on a wide face at this coverage. Only a metal atom that is added, bare or in a complex, may bond to spectators, and not if one of its ligands is their like. Any other bond to one counts as another species, and so as another step. Whether such a layer would form, or last at a process's temperature, isn't tested here. Each reactant and product is at its lowest found, in a cell of its own with the whole layer.", "the_layer_alone_in_rev-vdW-DF2": {"copies_by_their_bonds": {"O to 3 Ru": 4}}, "search": "The learned potential PET-MAD began 18 scans and 40 guesses with the bonds half made, tried tops in 112 further arrangements of the spectators, and refined the lowest. DFT tried 3 of its lowest paths, and a lower one may exist. Moves between sites, of the spectators too, are taken to be faster than the step.", "known_errors": ["Against 15 barriers of small molecules on Ru, Rh, Ir and NiAl, derived from measurements (three are those of functionals that match molecular beams, one of them RPBE), the mean absolute error was 0.41 eV (46% of the mean size) in rev-vdW-DF2, 0.50 (55%) in r²SCAN+rVV10, 0.35 (39%) in optB88-vdW and 0.16 (18%) in RPBE. On average rev-vdW-DF2 put the 7 from the gas 0.56 eV (77%) too low, the 5 splittings on the surface 0.29 eV (31%) too low and the 3 recombinations 0.28 eV (22%) too high. In rev-vdW-DF2, 29 differences between them of over 0.2 eV (0.87 on average) were 58% off, and 86% had the right sign. So rev-vdW-DF2 missed our pass mark (0.2 eV and 25%, with differences under 50% off and 85% right in sign). RPBE met it. Trends between faces are barely tested. No measured case had a halogen, a precursor or a large ligand, or was on Mo or a silicide.", "That check is of clean faces. Among spectators only two values were checked, water's binding among O on Ru and CO's barrier to burning among O on Rh (with 0.44 of a layer, against the measured 0.5), and the mean absolute error was 0.18 eV (20% of the mean size) in rev-vdW-DF2, 0.33 (37%) in r²SCAN+rVV10, 0.18 (21%) in optB88-vdW and 0.27 (30%) in RPBE. These are too few for a pass.", "A lower arrangement may exist. A fragment that is no step's reactant has seldom had such a start.", "Of 161 random states and tops on covered faces, a search twice as long from another seed found one lower by over 0.1 eV for 29 (18%), by 1.12 eV at most, and only a higher one for 25. It found one for 1 of the 2 that had none.", "In 14 random cases with no spin in the narrower cells, VASP's r²SCAN+rVV10 gave the saddles' heights over their two ends within 0.008 eV of this program's on average (1.0% of their mean size), and 0.04 eV at worst."], "outcome": "The top is a saddle that was converged on DFT's forces, with a negative curvature along its mode. DFT relaxations from its two sides gave the structures before and after it. Those could stop at 0.05 eV/Å, so either may be a shelf and no true minimum.", "top_above_the_reactants_eV": {"covered": {"rev-vdW-DF2": 1.43, "r²SCAN+rVV10": 1.47, "optB88-vdW": 1.47, "RPBE": 1.47, "range": "0.04 eV, 3% of their mean size (0.04 eV without RPBE)"}, "clean": {"rev-vdW-DF2": 1.31, "r²SCAN+rVV10": 1.31, "optB88-vdW": 1.35, "RPBE": 1.37}}, "top_above_the_products_eV": {"covered": {"rev-vdW-DF2": 0.68, "r²SCAN+rVV10": 0.75, "optB88-vdW": 0.67, "RPBE": 0.63, "range": "0.12 eV, 18% of their mean size (0.08 eV without RPBE)"}, "clean": {"rev-vdW-DF2": 0.82, "r²SCAN+rVV10": 0.89, "optB88-vdW": 0.83, "RPBE": 0.82}}, "reaction_energy_eV": {"covered": {"rev-vdW-DF2": 0.75, "r²SCAN+rVV10": 0.71, "optB88-vdW": 0.8, "RPBE": 0.84, "range": "0.13 eV, 17% of their mean size (0.09 eV without RPBE)", "signs": "agree"}, "clean": {"rev-vdW-DF2": 0.48, "r²SCAN+rVV10": 0.42, "optB88-vdW": 0.52, "RPBE": 0.55}}, "rise_of_the_top_from_the_clean_face_eV": {"rev-vdW-DF2": 0.77, "r²SCAN+rVV10": 0.91, "optB88-vdW": 0.78, "RPBE": 0.77, "range": "0.14 eV, 17% of their mean size (0.14 eV without RPBE)", "signs": "agree"}, "rates": {"about": "By transition-state theory, at kT/h over the highest in free energy of the top and the two sides, with no tunnelling, diffusion or count of equivalent paths. Where two fragments meet, a constant is per site, and is to be multiplied by both coverages. The adsorbate's atoms vibrate harmonically on a rigid slab, with imaginary modes and those under 50 cm⁻¹ raised to that, which understates the entropy of what is loosely bound. They leave out the layer's own vibrations and the entropy of its arrangements.", "°C": [200, 300, 400], "forward": {"rev-vdW-DF2_zero_point_change_to_the_top_eV": -0.16, "rev-vdW-DF2_prefactor_over_the_top_at_300_°C_per_s": "1.4e+13", "log10_rate_constant_per_s": {"rev-vdW-DF2": [-0.5, 2.0, 3.7], "r²SCAN+rVV10": [-0.9, 1.6, 3.4], "optB88-vdW": [-0.9, 1.6, 3.4], "RPBE": [-1.0, 1.5, 3.3], "range": [0.5, 0.5, 0.4], "range_without_RPBE": [0.4, 0.4, 0.3]}}, "backward": {"rev-vdW-DF2_zero_point_change_to_the_top_eV": -0.04, "rev-vdW-DF2_prefactor_over_the_top_at_300_°C_per_s": "2.0e+13", "log10_rate_constant_per_s": {"rev-vdW-DF2": [6.5, 7.7, 8.6], "r²SCAN+rVV10": [5.6, 7.1, 8.0], "optB88-vdW": [6.6, 7.8, 8.7], "RPBE": [6.9, 8.1, 9.0], "range": [1.3, 1.0, 1.0], "range_without_RPBE": [1.0, 0.7, 0.7]}}}, "in_rev-vdW-DF2": {"apart": {"CHC*": "C to 3 Ru (×2)", "C2*": "C to 3 Ru (×2)", "H*": "H to 3 Ru"}, "along_the_path": {"before": {"eV_against_the_top_on_the_structures_mesh": -1.23, "parting_C2–H3_Å": 1.09, "bonded": "C to 3 Ru; C to 2 Ru"}, "top": {"eV_against_the_top_on_the_structures_mesh": 0.0, "parting_C2–H3_Å": 1.61, "bonded": "C to 3 Ru (×2); H to 1 Ru"}, "after": {"eV_against_the_top_on_the_structures_mesh": -0.68, "parting_C2–H3_Å": 3.16, "bonded": "C to 3 Ru (×2); H to 3 Ru"}}, "at_the_top": {"bonds_to_the_slab_Å": {"C1–Ru(s)": [2.1, 2.15, 2.17], "C2–Ru(s)": [1.99, 2.1, 2.1], "H3–Ru(s)": [1.7]}, "own_bonds_Å": {"C1–C2": 1.37}, "bader_charge_e": -0.85, "bader_charges_e": {"C1": -0.37, "C2": -0.48, "H3": 0.01}, "work_function_eV": {"the_layer_alone": 5.46, "with_it": 5.62}, "wavenumbers_cm-1": "972i 206 344 354 389 427 524 1281 1707", "to_the_nearest_spectators_Å": ["C1–O(l) 4.25", "C1–O(l) 4.28", "C1–O(l) 4.32"], "structure_Å": "C1 0.00 0.00 1.41; C2 0.03 1.36 1.26; H3 -0.10 2.87 1.82; Ru(s) -1.44 0.64 -0.06; Ru(s) -0.01 -1.58 0.03; Ru(s) 1.50 0.60 -0.05; Ru(s) -0.01 3.00 0.13; O(l) -4.14 -0.96 1.27; O(l) 2.74 -3.28 1.15; O(l) -2.69 -3.38 1.17"}}, "run_times": ["a search for a fragment's layers with the learned potential PET-MAD (82 atoms): 707 s on 16 vCPUs (AMD EPYC).", "anneals by molecular dynamics, and relaxations with a learned potential, and not DFT (68 atoms): 100 s on one shared H100.", "relaxations with a learned potential, and not DFT (68 atoms): 1 s on one shared H100.", "rev-vdW-DF2 relaxation of a slab in our DFT code, 5 runs (68 atoms): 27 to 46 s each on 16 vCPUs (AMD EPYC).", "rev-vdW-DF2 single point on a slab in our DFT code, with a search for lower electronic states, 3 runs (68 to 71 atoms): 15 to 281 s each on 16 vCPUs (AMD EPYC).", "a search for a fragment's poses with the learned potential PET-MAD (67 atoms): 72 s on 16 vCPUs (AMD EPYC).", "a search for a step's saddles with the learned potential PET-MAD, 2 runs (67 to 71 atoms): 527 to 964 s each on 16 vCPUs (AMD EPYC).", "a search for a fragment's poses among spectators with the learned potential PET-MAD (71 atoms): 159 s on 16 vCPUs (AMD EPYC).", "rev-vdW-DF2 search for a saddle and its ends in our DFT code, with the learned potential PET-MAD choosing the steps (71 atoms): 787 s on 16 vCPUs (AMD EPYC).", "r²SCAN+rVV10 single point on a slab in our DFT code, with a search for lower electronic states, 2 runs (68 to 71 atoms): 116 to 122 s each on 16 vCPUs (AMD EPYC).", "optB88-vdW single point on a slab in our DFT code, with a search for lower electronic states, 2 runs (68 to 71 atoms): 42 s each on 16 vCPUs (AMD EPYC).", "RPBE single point on a slab in our DFT code, with a search for lower electronic states, 2 runs (68 to 71 atoms): 25 to 35 s each on 16 vCPUs (AMD EPYC).", "rev-vdW-DF2 force constants of an adsorbate by finite differences in our DFT code (71 atoms): 296 s on 16 vCPUs (Intel Xeon)."]}